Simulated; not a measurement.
{"formula": "GaPSeS3", "space_group": "P1", "property": "phonon spectrum", "method": {"name": "harmonic phonons by finite displacements in r²SCAN", "program": "The DFT code for the forces and phonopy 4.13 for the dynamical matrices, with our own scripts for the force constants, their interpolation and the sums", "known_error": "In our tests of r²SCAN on insulators without moments, the highest optical frequency at Γ, without any longitudinal shift, was typically 1.3% from the measured one (91 crystals) and the entropy at 298 K 1.2% (62), with nine in ten within about 6 and 4%, but one soft polar mode was 30% too low. Those tests had phonopy's usual interpolation, and not this one, which hasn't been tested against measurement. It's least sure for the softest sound waves, which it can make too stiff or too soft, and so for the displacements, above all in layers, chains or molecules."}, "notes": ["The force constants are from frozen waves at 8 distinct wavevectors, on a superlattice that is at least 11 Å across. One further wave was calculated apart, and the interpolation doesn't use it.", "The LO–TO splitting is from Born charges and ε∞ found by perturbation theory with r²SCAN.", "The optical frequencies at Γ are without the shift of the longitudinal modes.", "The sums over the modes are given whether or not the crystal survives to each temperature, and leave out anharmonicity and thermal expansion.", "An instability between the calculated wavevectors could be missed, as could a weak one to a uniform strain.", "The Debye temperature is that of a Debye spectrum with the same mean frequency, and can lie far from the usual one, which rests on the sound waves.", "Wavevectors q are in the reciprocal axes of the conventional cell.", "The remaining notes are on the crystal's structure and ground state.", "The gap in r²SCAN is typically 20 to 30% too narrow, by our tests."], "values": {"has_imaginary_modes": false, "highest_frequency_cm-1": 566, "optical_frequencies_at_gamma_cm-1": [77, 100, 135, 159, 170, 191, 225, 240, 298, 331, 347, 369, 469, 520, 537], "highest_longitudinal_frequency_at_gamma_cm-1": 566, "frequencies_at_zone_boundary_cm-1": {"q = (0, 1/2, 1/2)": [40, 55, 75, 99, 108, 132, 156, 167, 176, 223, 243, 307, 331, 351, 371, 471, 544, 558], "q = (1/2, 0, 1/2)": [45, 49, 83, 100, 106, 135, 148, 155, 191, 223, 242, 313, 323, 349, 374, 480, 532, 563], "q = (0, 1/2, 0)": [49, 64, 72, 90, 106, 123, 157, 165, 172, 228, 259, 300, 326, 350, 372, 492, 527, 551], "q = (1/2, 0, 0)": [49, 53, 93, 101, 104, 122, 145, 157, 190, 229, 232, 307, 338, 343, 377, 479, 530, 563], "q = (0, 0, 1/2)": [57, 77, 96, 105, 117, 126, 153, 157, 177, 211, 247, 313, 319, 350, 377, 495, 545, 559], "q = (1/2, 1/2, 0)": [63, 76, 79, 90, 103, 124, 143, 164, 174, 234, 259, 311, 331, 342, 375, 484, 532, 561], "q = (1/2, 1/2, 1/2)": [66, 72, 81, 91, 106, 120, 153, 159, 185, 227, 251, 314, 328, 342, 372, 482, 534, 566]}, "dispersion_cm-1": {"(ζ, 0, 0)": {"ζ = 0": [0, 0, 0, 77, 103, 139, 162, 171, 191, 225, 241, 298, 339, 348, 378, 478, 520, 555], "ζ = 1/8*": [22, 25, 37, 78, 103, 137, 157, 170, 191, 226, 239, 299, 339, 347, 378, 479, 522, 556], "ζ = 1/4*": [38, 44, 69, 82, 104, 131, 150, 167, 191, 228, 235, 302, 339, 346, 378, 479, 525, 559], "ζ = 3/8*": [46, 52, 87, 94, 107, 122, 146, 161, 191, 229, 232, 305, 338, 344, 377, 479, 529, 562], "ζ = 1/2": [49, 53, 93, 101, 104, 122, 145, 157, 190, 229, 232, 307, 338, 343, 377, 479, 530, 563]}, "(0, ζ, 0)": {"ζ = 0": [0, 0, 0, 78, 100, 138, 162, 171, 194, 228, 242, 307, 331, 351, 369, 486, 522, 545], "ζ = 1/8*": [20, 25, 35, 77, 100, 136, 162, 170, 188, 231, 242, 306, 331, 351, 370, 487, 523, 546], "ζ = 1/4*": [36, 46, 63, 78, 100, 131, 161, 167, 179, 232, 248, 304, 329, 350, 371, 489, 525, 548], "ζ = 3/8*": [46, 60, 70, 88, 103, 125, 158, 165, 174, 229, 256, 301, 327, 350, 372, 491, 527, 550], "ζ = 1/2": [49, 64, 72, 90, 106, 123, 157, 165, 172, 228, 259, 300, 326, 350, 372, 492, 527, 551]}, "(0, 0, ζ)": {"ζ = 0": [0, 0, 0, 77, 100, 141, 167, 177, 191, 226, 240, 302, 335, 349, 371, 484, 534, 537], "ζ = 1/8*": [28, 29, 37, 78, 100, 140, 165, 173, 189, 228, 238, 302, 334, 349, 372, 486, 535, 540], "ζ = 1/4*": [49, 55, 69, 86, 100, 136, 161, 166, 185, 225, 239, 305, 330, 350, 374, 490, 538, 548], "ζ = 3/8*": [56, 72, 88, 102, 106, 130, 157, 158, 180, 215, 245, 309, 324, 350, 377, 493, 543, 556], "ζ = 1/2": [57, 77, 96, 105, 117, 126, 153, 157, 177, 211, 247, 313, 319, 350, 377, 495, 545, 559]}}, "density_of_states": {"bin_width_cm-1": 40, "percent_of_modes": [1, 14, 14, 12, 10, 6, 5, 6, 11, 6, 0, 2, 4, 9, 2]}, "mean_frequency_cm-1": 246, "mean_frequency_by_element_cm-1": {"Ga": 175, "P": 397, "Se": 145, "S": 252}, "debye_temperature_of_the_mean_frequency_K": 471, "widest_gap_cm-1": 90, "branch_groups": [{"branches": 9, "range_cm-1": [0, 196], "kinetic_energy_percent": {"S": 46, "Se": 24, "Ga": 23}}, {"branches": 2, "range_cm-1": [211, 259], "kinetic_energy_percent": {"S": 39, "Se": 30, "Ga": 17, "P": 13}}, {"branches": 4, "range_cm-1": [298, 379], "kinetic_energy_percent": {"S": 74, "Ga": 15}}, {"branches": 1, "range_cm-1": [469, 497], "kinetic_energy_percent": {"P": 58, "S": 37}}, {"branches": 2, "range_cm-1": [520, 566], "kinetic_energy_percent": {"P": 63, "S": 36}}], "zero_point_energy_meV_per_atom": 45.7, "vibrational_free_energy_meV_per_atom": {"50 K": 45, "100 K": 42, "200 K": 26, "298 K": 1, "600 K": -116, "1000 K": -329}, "vibrational_entropy_J_per_K_mol_atoms": {"50 K": 3.4, "100 K": 9.7, "200 K": 20.5, "298 K": 28.6, "600 K": 44.6, "1000 K": 57.1}, "isochoric_heat_capacity_J_per_K_mol_atoms": {"50 K": 6.1, "100 K": 12.2, "200 K": 18.8, "298 K": 21.6, "600 K": 24.0, "1000 K": 24.6}, "isochoric_specific_heat_at_298_K_J_per_g_K": 0.469, "mean_on_site_force_constant_N_per_m": {"Ga": 170, "P": 343, "Se": 141, "S": 159}, "rms_displacement_along_one_axis_at_298_K_Å": {"Ga": 0.105, "P": 0.095, "Se": 0.116, "S": 0.115}, "rms_displacement_along_one_axis_at_0_K_Å": {"Ga": 0.045, "P": 0.047, "Se": 0.047, "S": 0.056}, "rms_displacement_by_axis_at_298_K_Å": {"Ga": {"a": 0.104, "b": 0.106, "c": 0.104}, "P": {"a": 0.095, "b": 0.098, "c": 0.093}, "Se": {"a": 0.098, "b": 0.122, "c": 0.137}, "S": {"a": 0.112, "b": 0.11, "c": 0.111}}}, "structure": {"cell": {"a": 5.611, "b": 5.718, "c": 5.937, "alpha": 117.49, "beta": 118.06, "gamma": 90.1}, "sites": [["Ga", "1a", 0, 0, 0], ["P", "1a", 0.2567, 0.7616, 0.5057], ["Se", "1a", 0.8854, 0.4092, 0.2509], ["S", "1a", 0.1543, 0.0935, 0.7446], ["S", "1a", 0.3552, 0.8577, 0.2605], ["S", "1a", 0.5937, 0.6569, 0.7444]], "relaxed_in": "r²SCAN", "starting_structure": "a calculated one from the Open Quantum Materials Database"}, "ground_state": {"method": "r²SCAN", "program": "dft", "energy_above_hull_meV_per_atom": 3, "magnetic_order": "none"}, "notes_on_the_results": {"notes": ["For the interpolation, each force constant, apart from the dipoles' part, which is summed by Ewald's method, is shared among its pair's periodic images, with weights that fall as the seventh power of their distance, and the shares are then adjusted to meet Born and Huang's conditions of rotational invariance and zero stress. That leaves the modes at the superlattice's own wavevectors as they were calculated.", "Calculated apart, the lowest mode is 16 cm⁻¹ at q = (0, 1/8, −1/8), where the interpolation gives 20.", "The zone's boundary is listed only where a wave doubles the cell. The softest mode there has 41% of its kinetic energy on Se, 26% on Ga and 24% on S. Se moves furthest.", "The dispersion's lines are in the reciprocal axes of the conventional cell, and run from Γ up to the wave that doubles the primitive cell. A point with * is interpolated, which is least sure for the lowest branches, and can make a real mode imaginary, or an imaginary one real. At ζ = 0 the longitudinal modes have their shift for that direction."]}, "run_times": {"this_property": ["r²SCAN single point, 38 runs (6 atoms): from 17 s (192 k-points) to 32 s (240 k-points) on 4 vCPUs (AMD EPYC), summing to 13 min.", "r²SCAN single point, 144 runs: from 6 s (12 atoms, 96 k-points) to 47 s (48 atoms, 30 k-points) on 16 vCPUs (AMD EPYC), summing to 33 min.", "r²SCAN DFPT permittivity and Born charges with their ground state (6 atoms, 120 k-points, further k-points of its own for the field's response): 13 s on 16 vCPUs (AMD EPYC).", "phonopy, phonon spectrum and thermal properties from given force constants (6 atoms): 4 s on 4 vCPUs (AMD EPYC).", "phonopy, phonon spectrum and thermal properties from given force constants (6 atoms): 10 s on 1 vCPU (Intel Xeon).", "phonopy, phonon density of states from given force constants (6 atoms): 4 s on 1 vCPU (Intel Xeon).", "phonopy, phonon dispersion from given force constants (6 atoms): 1 s on 1 vCPU (Intel Xeon).", "Together these used 9.9 vCPU-hours."]}}